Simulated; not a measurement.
{"formula": "SeO2", "space_group": "P4_2/mbc", "property": "surface energy and band edges", "of": {"face": "(2 0 1)", "termination": "O, with Se at 0.66 Å beneath it as cut"}, "method": {"name": "r²SCAN+rVV10 on a slab, with HSE06 for the band edges that are marked so", "program": "dft", "known_error": "In our tests on ten faces, ionisation energies were on average 0.4 eV off in HSE06 and 0.8 in r²SCAN, and up to 1.1 and 1.7 too low (MgO), and seven faces' affinities 0.3 and 0.4 eV off on average, and up to 0.9 and 1.2; the surface energy is untested."}, "notes": ["The band edges are the crystal's own, and leave out the face's states in the gap.", "Layers, chains or molecules can stay where the learned potential left them, with forces under the limit, so the outer atoms' moves are unsure.", "The cut parts a slightly buckled plane of atoms, and a face that ends in the whole plane can have very different values.", "The cut breaks 3.7 Se–O (1.80 Å) bonds per nm², for the two new faces together.", "The slab is bare and stoichiometric. A learned potential (PET-OMat) chose its cut and starting positions, from which r²SCAN+rVV10 relaxed it, with its middle held. A reconstruction may have been missed.", "The remaining notes are on the crystal's structure and ground state.", "The gap in r²SCAN+rVV10 is typically 20 to 30% too narrow, by our tests."], "caution": "Some of these results are doubtful; see the notes after them.", "values": {"surface_energy_J_per_m2": 0.38, "ionisation_energy_eV": 7.69, "electron_affinity_eV": 3.66, "ionisation_energy_hse06_eV": 8.38, "electron_affinity_hse06_eV": 3.31, "gap_at_face_eV": 3.83, "empty_surface_states_below_conduction_bottom_eV": 0.2, "tensile_surface_stress_averaged_over_directions_N_per_m": 0.5, "outer_atoms_move_out_from_slab_middle_A": {"O": 0.42}}, "structure": {"cell": {"a": 8.283, "c": 5.065}, "sites": [["Se", "8h", 0.1352, 0.207, 0], ["O", "8g", 0.3622, 0.8622, 0.25], ["O", "8h", 0.0586, 0.8278, 0]], "relaxed_in": "r²SCAN+rVV10", "starting_structure": "a calculated one from the Materials Project", "slab": {"atoms": 144, "thickness_A": 19.2, "surface_cell": {"a": 8.28, "b": 13.08, "gamma": 90.0}}}, "ground_state": {"method": "r²SCAN+rVV10", "program": "dft", "energy_above_hull_meV_per_atom": 0, "magnetic_order": "none"}, "notes_on_the_results": {"notes": ["Relaxing forms new Se–O bonds of 1.78 Å in place of severed ones.", "It moves O atoms by up to 1.1 Å, so the values are of a face that has rearranged, and may no longer end as it was cut.", "The remaining notes are on the crystal's structure and ground state.", "The crystal's relaxation began in space group Pbam with 24 atoms in the primitive cell, and ended within 0.03 Å of the higher symmetry of space group P4_2/mbc."]}, "run_times": {"this_property": ["The learned potential PET-OMat, first guess at the structure, which DFT may not use (24 atoms): 9 s on 4 vCPUs (Intel Xeon).", "The learned potential PET-OMat, screening and relaxations of candidate slabs, 4 runs: from 2.8 min (at most 128 atoms, 1 face) to 13 min (at most 128 atoms, 13 faces) on 16 vCPUs, summing to 26 min.", "r²SCAN+rVV10 relaxation in a fixed cell, 8 runs (cell with vacuum): from 1.9 min (72 atoms, 8 k-points, 4 steps) to 28 min (144 atoms, 4 k-points, 6 steps) on 16 vCPUs, summing to 60 min.", "r²SCAN+rVV10 single point, 12 runs (cell with vacuum): from 15 s (48 atoms, 6 k-points) to 5.0 min (144 atoms, 6 k-points) on 16 vCPUs, summing to 15 min.", "r²SCAN+rVV10 single point, 3 runs (24 atoms): from 12 s (40 k-points) to 26 s (36 k-points) on 4 vCPUs (AMD EPYC), summing to 59 s.", "r²SCAN+rVV10 single point with band energies, 4 runs (cell with vacuum): from 93 s (72 atoms, 12 k-points, bands at 22 k-points) to 13 min (144 atoms, 6 k-points, bands at 14 k-points) on 16 vCPUs, summing to 24 min.", "r²SCAN+rVV10 single point with band energies, 2 runs (24 atoms, bands at 1 k-point): 10 s (16 k-points) and 12 s (36 k-points) on 4 vCPUs (AMD EPYC).", "HSE06 single point with band energies (24 atoms, 16 k-points, bands at 1 k-point): 48 s on 16 vCPUs (AMD EPYC).", "HSE06 single point (96 atoms, 2 k-points, cell with vacuum): 38 min on 32 vCPUs (AMD EPYC).", "HSE06 single point, 3 runs (48 atoms, 6 k-points, cell with vacuum): 9.4 to 22 min each on 16 vCPUs (AMD EPYC), summing to 49 min.", "Together these used 67 vCPU-hours.", "These runs were for 4 cuts of its faces together."]}}